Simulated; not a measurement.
{"formula": "ReTeS", "space_group": "F-43m", "property": "Bader charges", "method": {"name": "r²SCAN, with Bader's analysis of the density", "program": "our DFT code", "known_error": "In our tests on over 100 crystals, our DFT code's and VASP's mean charges of an element differed by 0.01 e in the median, and by about 0.3 e at most, in perchlorates, where our DFT code's match a calculation with all the electrons."}, "notes": ["A Bader charge is not an oxidation state: in a salt it's usually smaller, and in an alloy it also counts how the atoms share the space.", "Our own script averages the atoms' charges, and gives any maximum of the density on a bond between two like atoms of a non-metal or metalloid to those atoms.", "The values leave out spin–orbit coupling.", "The remaining notes are on the crystal's structure and ground state.", "With spin–orbit coupling a gap in r²SCAN is usually too narrow, so it needn't be nearer the real one than the gap without."], "caution": "The crystal's structure or ground state is in some doubt; see the notes after the results.", "structure": {"cell": {"a": 10.136}, "sites": [["Re", "16e", 0.0973, 0.0973, 0.0973], ["Te", "16e", 0.3723, 0.3723, 0.3723], ["S", "16e", 0.8716, 0.8716, 0.8716]], "relaxed_in": "r²SCAN", "starting_structure": "a measured one from the Crystallography Open Database"}, "values": {"mean_charges_e": {"Re": 0.75, "Te": -0.18, "S": -0.58}, "mean_basin_volumes_Å3": {"Re": 14.9, "Te": 28.9, "S": 21.2}}, "ground_state": {"method": "r²SCAN", "program": "our DFT code", "energy_above_hull_meV_per_atom": 0, "magnetic_order": "none"}, "notes_on_the_results": {"notes": ["The remaining notes are on the crystal's structure and ground state.", "In r²SCAN, a gap as narrow as this crystal's is often half the real one, or less."]}, "run_times": {"this_property": ["Our DFT code, r²SCAN single point with Bader charges (12 atoms, 6×6×6 k-mesh): 24 s on 4 vCPUs (AMD EPYC)."]}}